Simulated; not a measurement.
{"formula": "NiSi2", "space_group": "Fm-3m", "property": "dilute substitutional solute", "of": {"solute": "Al"}, "method": {"name": "r²SCAN supercell, relaxed in a fixed cell and corrected for its strain", "program": "dft", "known_error": "In pure non-magnetic metals, plain r²SCAN missed 22 measured heats of solution by 0.13 eV on average and up to 0.5, 32 changes of volume by 0.6 Å³ and up to 3.8, with transition metals' the worst, and 18 bindings with a vacancy by 0.07 eV and up to 0.2, and all three heats at saturation were 0.3 to 0.7 eV too high; no compound was checked."}, "notes": ["One atom of Al took the place of one of Si or Ni in a supercell of 48 atoms that repeats every 9.3 Å, and the atoms were relaxed in the fixed cell. Each of two unlike sites was calculated.", "No site between the atoms was calculated. Each relaxation kept its starting symmetry, so a lower form with less would have been missed. Zero-point motion and the entropy of vibrations are left out."], "values": {"replaces": "Si", "heat_of_solution_from_its_element_eV": -1.03, "chemical_potential_of_the_replaced_atom_for_that_heat_from_its_element_eV": -0.1, "heat_of_solution_at_saturation_eV": -0.17, "change_of_volume_Å3_per_solute_atom": 0.1, "strongest_binding_with_a_neighbouring_vacancy_that_is_not_rare_at_that_chemical_potential_eV": -0.32, "that_vacancy_is_of": "Si"}, "structure": {"cell": {"a": 5.384}, "sites": [["Ni", "4a", 0, 0, 0], ["Si", "8c", 0.25, 0.25, 0.25]], "relaxed_in": "r²SCAN", "starting_structure": "a measured one from the Crystallography Open Database"}, "ground_state": {"method": "r²SCAN", "program": "dft", "energy_above_hull_meV_per_atom": 0, "magnetic_order": "none"}, "notes_on_the_results": {"notes": ["Its heat of solution on Si is −1.03 eV, counted from fcc Al (space group Fm-3m), so dissolving it gives off heat. That is for the growth of the host that favours the solute most, with a chemical potential, counted from the element at 0 K, of −0.10 eV for Si, in equilibrium with solid NiSi from the Materials Project. It would be 1.93 eV on Ni, in the growth that favours each. So those differences aren't site preferences. In a growth in which the host is poorest in Si, the Al prefers the site of Si to that of Ni by 3.17 eV. In a growth in which the host is poorest in Ni, the Al prefers the site of Si to that of Ni by 2.86 eV. At saturation the heat on Si is −0.17 eV, with chemical potentials, counted from the elements at 0 K, of −0.76 eV for Al and 0.00 eV for Si, in equilibrium with solid Ni₂AlSi₃ from our own calculations. That heat depends on how stable solid Ni₂AlSi₃ really is, for which only a predicted structure was used. With little or no cost even then, it may dissolve far beyond the dilute limit, or form a compound that isn't listed.", "Relaxing moves the nearest atoms: 4 Ni by 0.06 Å outwards on average; 6 Si by 0.01 Å inwards on average. By the cell's stress and the host's bulk modulus, each atom of Al would hardly change the crystal's volume, by 0.1 Å³. No moment was put on the solute.", "Its binding energy with a vacancy of Si at 2.69 Å is −0.32 eV, so they repel. There the Al, which is on Si, moves 0.12 Å towards the empty site. With other neighbours it is −0.08 eV for Ni at 2.33 Å. Each is counted from the solute and the vacancy in cells of their own, with every cell corrected for its strain. A lone vacancy takes 0.14 eV on Si and 1.73 eV on Ni, in the growth for which the heat of solution is given. A kind that takes over 0.3 eV more than the cheapest is rare, and its binding doesn't count."]}, "run_times": {"this_property": ["Choice of a supercell: 4 s on 16 vCPUs (AMD EPYC).", "r²SCAN single point, 3 runs (3 atoms, 5,488 k-points): 6 to 7 s each on 4 vCPUs, summing to 19 s.", "r²SCAN single point, 12 runs: from 15 s (47 atoms, 3×3×3 k-mesh, spin-polarised) to 2.8 min (47 atoms, 7×7×7 k-mesh) on 16 vCPUs, summing to 9.1 min.", "r²SCAN relaxation in a fixed cell, 12 runs (3×3×3 k-mesh): from 10 s to 29 s (both of those: 47 atoms, 5 steps) on 16 vCPUs (AMD EPYC), summing to 3.7 min.", "Together these used 3.4 vCPU-hours.", "Its runs, timed or not, include those on the perfect crystal, but not any shared ones behind its elements' energies and its competing phases."]}}